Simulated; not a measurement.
{"title": "The residual resistivity of HfN (rock salt) with Al on sites of Hf, 5.8 for each 100 of all its sites, which is 12% of its Hf sites", "composition, at.%": {"Hf": 44.2, "N": 50.0, "Al": 5.8}, "the perfect crystal": "HfN (rock salt), Fm-3m (225)", "series": ["The residual resistivity of HfN (rock salt) with Al on sites of Hf", "The residual resistivity of HfN (rock salt) with defects, about 6 for each 100 of all the crystal's sites", "The residual resistivity of nitrides with Al on sites of the other element, about 6 for each 100 of all the crystal's sites"], "method": "The Kubo–Greenwood formula, summed by our own script on the levels and velocities of plane-wave PAW DFT in VASP 6.6.1, in r²SCAN, PBEsol and LDA, all on structures that PBEsol relaxed at 520 eV on 2×2×2 k-points. Each method has one self-consistent run on each cell, on 8 other inequivalent k-points, at 400 eV, with a Gaussian smearing of 0.1 eV and the PBE PAW datasets N, Al and Hf_pv. The runs have no spin, and no moments were tried. A periodic cell conducts perfectly by itself, so each one's conductivity, as a mean over directions, was summed with an added scattering rate η of 0.1 to 0.5 eV (a Lorentzian's half width), and fitted to 1/(ρ + aη) + cη. The result is the cells' mean ρ, and the extrapolation is our own. The atoms are at rest, so it leaves out phonons, as well as grain boundaries, surfaces, spin–orbit coupling and localisation beyond the cell.", "structures found by": "Three supercells of different shapes each had 104 Hf and 104 N sites. In each, 12 random Hf atoms were replaced by Al. Each cell was shaken and relaxed on the learned potential PET-MAD, and PBEsol then relaxed its atoms and its cell. The disorder is frozen in, and wasn't annealed. We didn't calculate whether the crystal would hold so much, or would hold it in this form, so a real film may instead have other defects, clusters or a second phase.", "our tests": "We compared about 680 of our results with about 3 defects for each 100 sites, in PBEsol, with the dilute limit by another method and program, which they needn't match exactly. In hosts with ample carriers, about 530 defects with no spin gave a median of 0.99 times that limit, with four fifths between 0.78 and 1.22 times, and all between 0.3 and 2.5. Another 70 weak scatterers, whose limit is under 5 µΩ·cm, gave 0.8 to 2.3 times, and 34 that were run with spin 0.2 to 1.9. In semimetals and other hosts with few carriers, 46 gave 0.1 to 3.3 times. That leaves out the cases that we call unresolved and ten whose guests lay in another place, and no larger amount was compared. The functionals share these errors, so their spread is no bound on them.", "lab check": "This method narrowly passed its lab check on crystals. r²SCAN (or PBEsol, for three with moments) was off by a factor of 1.32 on average, where our limit for passing is 1.35, against the measured residual resistivities of 21 crystals with 2 to 26% of vacancies or solutes. It gave 0.6 to 1.3 times the measured value, but 3.5 times for one nitride whose perfect crystal is unstable. It put in the right order all ten pairs that differ only in amount, and whose measured values differ by over 20%. None had interstitials or exchanged atoms, and none was of NiAl, TiN, Ru, Mo, Rh or Ir.", "results": {"r²SCAN": {"the residual resistivity, in µΩ·cm": 26.8, "the same from each cell alone, µΩ·cm": [32.5, 22.5, 25.4], "the same from η of 0.2 to 0.6 eV, µΩ·cm": 29.2, "the same for the perfect crystal, which should give zero, µΩ·cm": 0.1, "states at the Fermi level, per eV and atom": 0.27, "the perfect crystal's states there": 0.28}, "PBEsol": {"the residual resistivity, in µΩ·cm": 25.4, "the same from each cell alone, µΩ·cm": [31.3, 20.9, 24.2], "the same from η of 0.2 to 0.6 eV, µΩ·cm": 27.8, "the same for the perfect crystal, which should give zero, µΩ·cm": 0.1, "states at the Fermi level, per eV and atom": 0.28, "the perfect crystal's states there": 0.29}, "LDA": {"the residual resistivity, in µΩ·cm": 25.3, "the same from each cell alone, µΩ·cm": [31.2, 20.9, 23.9], "the same from η of 0.2 to 0.6 eV, µΩ·cm": 27.7, "the same for the perfect crystal, which should give zero, µΩ·cm": 0.1, "states at the Fermi level, per eV and atom": 0.28, "the perfect crystal's states there": 0.29}}, "the methods' range, as % of their mean": 6, "the resistivity over the number of defects for each 100 of all the sites, µΩ·cm": {"r²SCAN": 4.6, "PBEsol": 4.4, "LDA": 4.4}, "each element's rough share of the states at the Fermi level within the atoms' spheres, in r²SCAN, %": {"Hf": 82, "N": 17, "Al": 1}, "the relaxed cells, in PBEsol": {"density, g/cm³": 13.2, "the perfect crystal's density, g/cm³": 14.1, "swelling over the perfect crystal with as many sites, % by volume (unsure by 0.5 points or more)": -2.4, "the largest principal strain of any cell against the perfect crystal, at equal volumes, % (unsure by up to 2 points)": 0.2, "rms move of the atoms from their sites, Å": 0.08, "shortest and typical distance from an atom of the first element to the nearest of the second, Å": {"Al–Al": [2.99, 3.07], "Al–Hf": [3.07, 3.11], "Al–N": [2.03, 2.08], "Hf–Hf": [3.1, 3.13], "Hf–N": [2.2, 2.22], "N–N": [2.83, 3.04]}}, "the first cell": {"vectors, Å": [[6.684, -8.918, 6.686], [-11.127, -6.676, 0.004], [4.458, -6.681, -11.134]], "atoms, Å": [["N", -2.21, -17.81, -4.45], ["N", 4.47, -17.82, -2.34], ["N", 6.82, -15.6, -2.23], ["N", 8.92, -13.5, -2.23], ["N", 0.01, -17.81, -2.21], ["N", 2.23, -11.13, -6.68], ["N", 4.45, -8.92, -6.68], ["N", -4.44, -13.36, -6.69], ["N", 0.02, -15.59, -4.45], ["N", 2.24, -13.37, -4.43], ["N", 4.46, -11.14, -4.44], ["N", -4.45, -15.59, -4.45], ["N", 2.24, -15.59, -2.22], ["N", 4.45, -13.38, -2.23], ["N", 6.68, -11.13, -2.23], ["N", -2.21, -15.46, -2.22], ["N", -4.45, -8.9, -6.49], ["N", 4.45, -15.61, 0.03], ["N", 6.67, -13.37, 0.01], ["N", -2.22, -17.8, 0.01], ["N", -2.22, -11.13, -6.65], ["N", -0.01, -8.91, -6.53], ["N", 2.22, -6.68, -6.8], ["N", -6.68, -11.12, -6.67], ["N", -2.23, -13.34, -4.29], ["N", -0.02, -11.0, -4.43], ["N", 2.09, -8.91, -4.43], ["N", 4.44, -6.68, -4.43], ["N", -4.43, -11.0, -4.43], ["N", -0.13, -13.35, -2.22], ["N", 2.22, -11.13, -2.21], ["N", 4.44, -8.9, -2.22], ["N", -4.31, -13.34, -2.22], ["N", 0.01, -15.59, 0.02], ["N", 2.24, -13.36, 0.18], ["N", 4.45, -11.13, 0.02], ["N", -4.44, -15.58, 0.01], ["N", -4.45, -6.7, -4.44], ["N", 4.31, -13.38, 2.25], ["N", 6.68, -11.14, 2.24], ["N", -2.21, -15.59, 2.24], ["N", -2.26, -8.91, -4.34], ["N", -0.01, -6.81, -4.45], ["N", 2.23, -4.45, -4.44], ["N", -6.56, -8.89, -4.32], ["N", -2.22, -11.11, -2.14], ["N", -0.12, -8.91, -2.35], ["N", 2.23, -6.69, -2.23], ["N", -6.66, -10.99, -2.22], ["N", -2.22, -13.25, -0.12], ["N", -0.13, -11.13, 0.0], ["N", 2.24, -8.92, 0.19], ["N", 4.46, -6.68, 0.0], ["N", -4.31, -11.12, -0.01], ["N", 0.15, -13.36, 2.24], ["N", 2.23, -11.16, 2.24], ["N", 4.34, -8.92, 2.33], ["N", -4.44, -13.36, 2.23], ["N", -6.67, -6.81, -2.23], ["N", 2.24, -13.38, 4.3], ["N", 4.46, -11.02, 4.47], ["N", 6.54, -8.92, 4.44], ["N", -4.42, -8.9, -2.33], ["N", -2.24, -6.82, -2.22], ["N", 0.01, -4.46, -2.23], ["N", -8.77, -8.9, -2.23], ["N", -2.22, -9.02, -0.16], ["N", 0.01, -6.69, 0.0], ["N", 2.23, -4.46, 0.14], ["N", -6.66, -8.91, -0.15], ["N", -2.21, -11.13, 2.07], ["N", 0.18, -8.93, 2.23], ["N", 2.24, -6.7, 2.23], ["N", -6.8, -11.14, 2.23], ["N", -2.22, -13.37, 4.44], ["N", 0.02, -11.14, 4.59], ["N", 2.35, -8.93, 4.34], ["N", 4.46, -6.83, 4.45], ["N", 0.03, -17.82, -6.69], ["N", -6.67, -4.33, 0.01], ["N", 6.58, -17.82, -4.44], ["N", 8.9, -15.61, -4.46], ["N", 0.01, -20.04, -4.45], ["N", -4.45, -6.69, 0.0], ["N", -2.22, -4.46, 0.01], ["N", 0.0, -2.23, 0.0], ["N", -8.91, -6.68, 0.01], ["N", -4.43, -8.91, 2.2], ["N", -2.21, -6.68, 2.22], ["N", 0.14, -4.47, 2.23], ["N", -4.43, -15.7, -8.91], ["N", 2.25, -15.59, -6.69], ["N", 4.47, -13.38, -6.68], ["N", 6.69, -11.15, -6.83], ["N", -2.21, -15.59, -6.69], ["N", 2.37, -17.83, -4.45], ["N", 4.48, -15.72, -4.45], ["N", 6.69, -13.38, -4.45], ["N", -2.22, -13.37, -8.9], ["N", 0.01, -11.13, -8.91], ["N", 2.22, -8.77, -8.91], ["N", 4.32, -6.68, -8.92], ["N", -4.45, -11.14, -8.91], ["N", 0.02, -13.36, -6.68], ["Al", 4.47, -17.83, -4.45], ["Al", 2.23, -6.68, -8.88], ["Al", -0.01, -8.91, -4.41], ["Al", -2.22, -13.35, -2.19], ["Al", 2.23, -13.35, 2.24], ["Al", -4.47, -8.91, -4.38], ["Al", -2.2, -8.92, -2.25], ["Al", -2.22, -11.12, -0.08], ["Al", 2.27, -8.92, 2.26], ["Al", 4.43, -8.92, 4.39], ["Al", -6.67, -8.9, -2.26], ["Al", 2.23, -4.43, 2.22], ["Hf", 6.7, -13.38, -6.68], ["Hf", 2.26, -20.06, -4.46], ["Hf", 6.69, -15.6, -4.45], ["Hf", 8.9, -13.37, -4.46], ["Hf", 0.02, -13.37, -8.92], ["Hf", 2.24, -11.14, -8.91], ["Hf", 4.45, -8.91, -8.91], ["Hf", -2.21, -17.82, -6.68], ["Hf", 0.02, -15.6, -6.7], ["Hf", 2.24, -13.36, -6.68], ["Hf", 4.47, -11.15, -6.68], ["Hf", 0.0, -17.82, -4.44], ["Hf", 2.25, -15.6, -4.45], ["Hf", 4.47, -13.37, -4.45], ["Hf", 6.7, -11.15, -4.46], ["Hf", 0.02, -20.05, -2.21], ["Hf", 2.24, -17.83, -2.21], ["Hf", 4.46, -15.61, -2.2], ["Hf", 6.69, -13.38, -2.23], ["Hf", -4.44, -13.35, -8.91], ["Hf", -2.22, -11.12, -8.89], ["Hf", 0.0, -8.9, -8.91], ["Hf", -4.44, -15.59, -6.68], ["Hf", -2.22, -13.35, -6.67], ["Hf", 0.0, -11.12, -6.66], ["Hf", 2.22, -8.91, -6.67], ["Hf", 4.46, -6.68, -6.67], ["Hf", -2.21, -15.58, -4.45], ["Hf", 0.0, -13.36, -4.44], ["Hf", 2.21, -11.13, -4.44], ["Hf", 4.46, -8.9, -4.45], ["Hf", -2.21, -17.81, -2.22], ["Hf", 0.01, -15.58, -2.21], ["Hf", 2.22, -13.36, -2.21], ["Hf", 4.43, -11.14, -2.21], ["Hf", 0.02, -17.81, 0.01], ["Hf", 2.23, -15.6, 0.01], ["Hf", 4.45, -13.38, 0.02], ["Hf", 6.69, -11.14, 0.02], ["Hf", -4.44, -11.12, -6.66], ["Hf", -2.23, -8.91, -6.66], ["Hf", -0.01, -6.69, -6.67], ["Hf", 2.21, -4.44, -6.67], ["Hf", -4.46, -13.35, -4.45], ["Hf", -2.23, -11.13, -4.45], ["Hf", 2.22, -6.68, -4.44], ["Hf", -4.45, -15.56, -2.21], ["Hf", 0.01, -11.13, -2.2], ["Hf", 2.22, -8.91, -2.2], ["Hf", 4.45, -6.68, -2.21], ["Hf", -2.21, -15.59, 0.01], ["Hf", 0.01, -13.35, 0.01], ["Hf", 2.21, -11.13, 0.02], ["Hf", 4.45, -8.9, 0.01], ["Hf", -2.23, -17.82, 2.24], ["Hf", 0.0, -15.58, 2.24], ["Hf", 4.46, -11.16, 2.24], ["Hf", -6.66, -11.14, -4.44], ["Hf", -2.23, -6.68, -4.45], ["Hf", 0.0, -4.45, -4.44], ["Hf", -4.45, -11.13, -2.22], ["Hf", -0.01, -6.68, -2.22], ["Hf", 2.24, -4.46, -2.23], ["Hf", -4.44, -13.34, 0.0], ["Hf", 0.01, -8.92, 0.02], ["Hf", 2.24, -6.7, 0.01], ["Hf", -4.42, -15.59, 2.23], ["Hf", -2.21, -13.35, 2.23], ["Hf", 0.01, -11.14, 2.22], ["Hf", 4.46, -6.67, 2.22], ["Hf", -2.2, -15.59, 4.47], ["Hf", 0.01, -13.36, 4.45], ["Hf", 2.23, -11.16, 4.46], ["Hf", -4.45, -6.67, -2.22], ["Hf", -2.22, -4.46, -2.21], ["Hf", -0.01, -2.24, -2.22], ["Hf", -6.66, -11.13, 0.0], ["Hf", -4.44, -8.91, -0.02], ["Hf", -2.22, -6.67, -0.01], ["Hf", 0.0, -4.46, -0.01], ["Hf", -4.42, -11.13, 2.2], ["Hf", -2.2, -8.92, 2.21], ["Hf", 0.02, -6.7, 2.22], ["Hf", -4.44, -13.37, 4.45], ["Hf", -2.19, -11.15, 4.45], ["Hf", 0.01, -8.93, 4.44], ["Hf", -8.89, -8.9, -0.01], ["Hf", -6.68, -6.69, -0.01], ["Hf", -4.44, -4.46, -0.01], ["Hf", -2.22, -2.24, 0.0], ["Hf", 6.68, -8.92, 6.67], ["Hf", -6.67, -8.92, 2.21]]}, "run_times": ["relaxations with the learned potential PET-MAD, and not DFT, 4 runs (208 atoms): 17 to 24 s each on 4 vCPUs (AMD EPYC, Intel Xeon).", "PBEsol relaxation, in VASP, 4 runs (208 atoms): 1,002 to 2,756 s each on 32 vCPUs (AMD EPYC, Intel Xeon).", "r²SCAN single point with optical matrix elements, in VASP, 6 runs (208 atoms): 1,180 to 2,775 s each on 32 vCPUs (AMD EPYC, Intel Xeon).", "PBEsol single point with optical matrix elements, in VASP, 6 runs (208 atoms): 1,221 to 1,882 s each on 32 vCPUs (AMD EPYC, Intel Xeon).", "LDA single point with optical matrix elements, in VASP, 6 runs (208 atoms): 1,011 to 2,125 s each on 32 vCPUs (AMD EPYC, Intel Xeon)."]}